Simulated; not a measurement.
{"formula": "Ca3Rh2Cu", "space_group": "P4/mmm", "property": "electric field gradients and quadrupole couplings", "method": {"name": "r²SCAN", "program": "dft", "known_error": "In our tests on 74 crystals, 83 quadrupole couplings of various elements lay typically 10% from the measured ones, and within 25% four times in five, though small ones can be far off."}, "notes": ["The gradients are for atoms at rest. Vzz is the tensor's principal value of largest size. A coupling is the size of eQVzz/h, for the isotope's tabulated quadrupole moment Q (Stone, IAEA, INDC(NDS)-0833, 2021). A site's number counts its element's sites in the structure's order."], "caution": "Some of these results are doubtful; see the notes after them.", "structure": {"cell": {"a": 3.371, "c": 10.759}, "sites": [["Rh", "2g", 0, 0, 0.3332], ["Cu", "1a", 0, 0, 0], ["Ca", "1d", 0.5, 0.5, 0.5], ["Ca", "2h", 0.5, 0.5, 0.1785]], "relaxed_in": "r²SCAN", "starting_structure": "a guess, made by putting other elements into a known structure and scaling its cell"}, "values": {"sites": {"Rh": {"Vzz_1e21_V_per_m2": 2.52, "asymmetry": 0.0}, "Cu": {"Vzz_1e21_V_per_m2": -0.9, "asymmetry": 0.0, "Vzz_axis": "along c", "isotope": "63Cu", "quadrupole_coupling_size_MHz": 4.79, "highest_NQR_line_MHz": 2.39}, "Ca1": {"Vzz_1e21_V_per_m2": -1.2, "asymmetry": 0.0, "isotope": "43Ca", "quadrupole_coupling_size_MHz": 1.18, "highest_NQR_line_MHz": 0.253}, "Ca2": {"Vzz_1e21_V_per_m2": -0.17, "asymmetry": 0.0, "isotope": "43Ca", "quadrupole_coupling_size_MHz": 0.167, "highest_NQR_line_MHz": 0.036}}}, "ground_state": {"method": "r²SCAN", "program": "dft", "energy_above_hull_meV_per_atom": 143, "magnetic_order": "none"}, "notes_on_the_results": {"notes": ["At Cu, a coarser mesh of k-points changes the gradient by 10%.", "By Löwdin's projections, Cu's d orbitals hold 9.81 electrons, and dxy + dx²−y² − (dxz + dyz)/2 − dz² is 0.00, with z along the axis of Vzz. These counts move charge from anions to cations, so they compare only between sites with like neighbours, and to about 0.03 electron. A positive imbalance makes Vzz more positive, but uneven p orbitals, which aren't counted, often outweigh it.", "At Rh, Ca1 and Ca2, a coarser mesh of k-points may change the gradient by up to a quarter, or by 0.04 × 10²¹ V/m² where it is small."]}, "run_times": {"this_property": ["r²SCAN single point with electric field gradients (6 atoms, 3,240 k-points): 12 s on 16 vCPUs (AMD EPYC).", "r²SCAN single point with electric field gradients (6 atoms, 1,536 k-points): 13 s on 4 vCPUs (AMD EPYC).", "r²SCAN single point (6 atoms, 726 k-points): 15 s on 4 vCPUs (AMD EPYC).", "Together these used 5.1 vCPU-minutes."]}}